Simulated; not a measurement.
{"formula": "Mg2TeSe", "space_group": "R3m", "property": "orbital make-up of the electronic states", "method": {"name": "r²SCAN+rVV10, with Löwdin's projections of the states", "program": "our DFT code", "known_error": "In our tests on 61 crystals, our DFT code and VASP agreed within 0.05 eV on a centre and 1 point on a share nine times in ten, but another choice of orbitals often changes a share by 10 to 60% of itself, and typically moves a centre by 0.1 eV, or by 0.3 for an early metal's d and 0.7 for a metal's p."}, "notes": ["Our DFT code projects the states on free atoms' orbitals, made orthogonal by Löwdin's method, and our own script averages over energy, so counts and shares are approximate.", "A shell's centre is the mean energy of the middle 80% of its filled states, over all its element's atoms, and its marks are the means around their 10% and 90% points. Its count includes its share of the bonds, so a formally empty shell has one too.", "Energies are from the valence-band top, and states are counted down to −17 eV. A shell may have gaps between its marks, so its centre is a mean and needn't be a level. Weight in a distant band can pull a mark far out, and the centre too.", "The shares of the highest filled and the lowest empty state are means over any states that are degenerate with them. Those within 0.3 eV can differ, since a flatter band nearby can outweigh that state.", "These states are calculated without spin–orbit coupling, which would split Se 4p and Te 5p.", "The remaining notes are on the crystal's structure and ground state.", "The gap in r²SCAN+rVV10 is typically 20 to 30% too narrow, by our tests.", "With spin–orbit coupling a gap in r²SCAN+rVV10 is usually too narrow, so it needn't be nearer the real one than the gap without."], "caution": "Some of these results are doubtful; see the notes after them.", "structure": {"cell": {"a": 4.368, "c": 21.47}, "sites": [["Mg", "3a", 0, 0, 0], ["Mg", "3a", 0, 0, 0.4874], ["Te", "3a", 0, 0, 0.617], ["Se", "3a", 0, 0, 0.1196]], "relaxed_in": "r²SCAN+rVV10", "starting_structure": "a calculated one from the Materials Project"}, "values": {"filled_shells": {"Te 5s": {"electrons_per_atom": 1.9, "centre_eV": -10.03, "lower_mark_eV": -10.3, "upper_mark_eV": -9.3}, "Te 5p": {"electrons_per_atom": 5.4, "centre_eV": -1.51, "lower_mark_eV": -3.2, "upper_mark_eV": -0.5}, "Se 4p": {"electrons_per_atom": 5.4, "centre_eV": -2.22, "lower_mark_eV": -3.4, "upper_mark_eV": -1.2}}, "shares_within_0.3_eV_of_the_valence_band_top_percent": {"Te 5p": 94, "Se 4p": 3, "the rest": 3}, "shares_within_0.3_eV_of_the_conduction_band_bottom_percent": {"Te 5s": 7, "Se 4p": 3, "Te 5p": 2, "the rest": 87}, "shares_of_the_highest_filled_state_percent": {"Te 5p": 95, "Se 4p": 2, "the rest": 2}, "shares_of_the_lowest_empty_state_percent": {"Te 5s": 8, "Te 5p": 1, "the rest": 91}}, "ground_state": {"method": "r²SCAN+rVV10", "program": "our DFT code", "energy_above_hull_meV_per_atom": 38, "magnetic_order": "none"}, "notes_on_the_results": {"notes": ["The rest of the states lies in shells that aren't named, such as most elements' outer s, or in no orbital, as between the atoms. At the conduction-band bottom it is so large that the named shells are a poor description. Most metals' empty p shells aren't projected on, so their neighbours' counts and shares take in part of that weight.", "The remaining notes are on the crystal's structure and ground state.", "Another structure of this formula, one from Alexandria in space group I-42d, lies 16 meV per atom below the crystal."]}, "run_times": {"this_property": ["Our DFT code, r²SCAN+rVV10 single point with density of states (4 atoms, 7×7×7 k-mesh, 15×15×15 k-mesh for the density of states): 14 s on 16 vCPUs (AMD EPYC)."]}}